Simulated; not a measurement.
{"formula": "BaSnS2", "space_group": "Pm", "property": "infrared spectrum", "method": {"name": "r²SCAN+rVV10, from the harmonic vibrations at Γ and the Born charges, with the response to a field in r²SCAN", "program": "dft", "known_error": "In our tests of r²SCAN on 200 measured infrared and Raman lines of 41 crystals, half of the frequencies were within 1.6% and nine in ten within 7%, soft ones worst, but no intensity was compared with a measurement."}, "notes": ["By symmetry, the optical modes are 6A′ + 3A″, seen in both Raman and infrared spectra.", "Only a few kinds of bond are examined in naming a mode's motion, so it may also stretch others.", "The lines are at their harmonic, transverse frequencies. Stability away from Γ wasn't calculated. Intensities are areas, averaged over directions and for a mole of the formula as it's written. A relative one has the largest as 100. Brackets give the direction of the field that is absorbed. Only the main shares of the kinetic energy are given.", "The values leave out spin–orbit coupling."], "caution": "The crystal's structure or ground state is in some doubt; see the notes after the results.", "values": {"infrared_active_lines": 9, "strongest_line_cm-1": 140, "its_intensity_km_per_mol": 850, "total_intensity_km_per_mol": 1830, "highest_polar_longitudinal_frequency_cm-1": 338, "lines": [{"frequency_cm-1": 67, "symmetry": "A′ (⊥ b)", "relative_intensity": 0, "raman_active": true, "kinetic_energy": "Sn 45%, Ba 41%"}, {"frequency_cm-1": 80, "symmetry": "A″ (∥ b)", "relative_intensity": 0, "raman_active": true, "kinetic_energy": "Sn 50%, Ba 42%"}, {"frequency_cm-1": 110, "symmetry": "A′ (⊥ b)", "relative_intensity": 11, "raman_active": true, "kinetic_energy": "Ba 55%, Sn 32%"}, {"frequency_cm-1": 140, "symmetry": "A″ (∥ b)", "relative_intensity": 100, "raman_active": true, "kinetic_energy": "S 85%", "motion": "stretches Sn–S"}, {"frequency_cm-1": 173, "symmetry": "A′ (⊥ b)", "relative_intensity": 7, "raman_active": true, "kinetic_energy": "S 83%"}, {"frequency_cm-1": 196, "symmetry": "A′ (⊥ b)", "relative_intensity": 38, "raman_active": true, "kinetic_energy": "S 80%"}, {"frequency_cm-1": 202, "symmetry": "A″ (∥ b)", "relative_intensity": 10, "raman_active": true, "kinetic_energy": "S 87%"}, {"frequency_cm-1": 205, "symmetry": "A′ (⊥ b)", "relative_intensity": 17, "raman_active": true, "kinetic_energy": "S 89%"}, {"frequency_cm-1": 302, "symmetry": "A′ (⊥ b)", "relative_intensity": 32, "raman_active": true, "kinetic_energy": "S 80%, Sn 19%", "motion": "stretches Sn–S"}]}, "structure": {"cell": {"a": 4.353, "b": 4.347, "c": 6.107, "beta": 105.54}, "sites": [["Ba", "1a", 0, 0, 0], ["Sn", "1b", 0.3706, 0.5, 0.4716], ["S", "1a", 0.7244, 0, 0.4508], ["S", "1b", 0.4631, 0.5, 0.8879]], "relaxed_in": "r²SCAN+rVV10", "starting_structure": "a calculated one from the Alexandria database"}, "ground_state": {"method": "r²SCAN+rVV10", "program": "dft", "energy_above_hull_meV_per_atom": 8, "magnetic_order": "none"}, "notes_on_the_results": {"notes": ["The Born charges, as means over directions and each element's atoms, are 2.64 for Ba, 2.71 for Sn and −2.68 for S. A line's dipole needn't follow from the mean Born charges, since their principal values run from 1.49 to 4.11 for Sn and from −4.56 to −1.88 for S.", "The remaining notes are on the crystal's structure and ground state.", "The crystal lies 8 meV per atom above another structure of this formula, a measured one (COD 2106986) in space group P2_1/c.", "At its size, the gap in r²SCAN+rVV10 is typically 20 to 40% too narrow, by our tests, and can be under half the real one."]}, "run_times": {"this_property": ["r²SCAN+rVV10 finite-difference Γ-point phonons with their ground state (4 atoms, 200 k-points): 35 s on 16 vCPUs (Intel Xeon).", "r²SCAN DFPT permittivity and Born charges with their ground state (4 atoms, 200 k-points, 770-point k-mesh for the density and further k-points of its own for the field's response): 47 s on 16 vCPUs (AMD EPYC).", "Together these used 22 vCPU-minutes."]}}